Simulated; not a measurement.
{"formula": "Ba2AgO3", "space_group": "Immm", "property": "effective masses", "method": {"name": "r²SCAN without spin–orbit coupling or phonons, as the bare bands' conductivity masses, averaged over each edge's carriers at 300 K", "program": "The DFT code and BoltzTraP2 26.3.1", "known_error": "Our tests don't cover masses that fail their checks, or that are from a gap under 0.1 eV."}, "notes": ["Carrier masses, by BoltzTraP2 on the DFT code's bands in r²SCAN without spin–orbit coupling, whose gap is 0.20 eV. They are averaged over the carriers in all of a band edge's valleys at 300 K, with one relaxation time. The figures in these notes are only a guide, and aren't given as values.", "The remaining notes are on the crystal's structure and ground state.", "r²SCAN can choose the wrong magnetic order, or give one to a crystal that really has none."], "caution": "Some of these results are doubtful; see the notes after them.", "structure": {"cell": {"a": 3.748, "b": 4.305, "c": 13.519}, "sites": [["Ag", "2a", 0, 0, 0], ["Ba", "4i", 0, 0, 0.3527], ["O", "2d", 0.5, 0, 0.5], ["O", "4i", 0, 0, 0.1577]], "relaxed_in": "r²SCAN", "starting_structure": "a calculated one, made by putting other elements into a structure from the Materials Project or the Crystallography Open Database and relaxing it with the learned potential PET-OMat"}, "values": {"electron_mass_mₑ": null, "hole_mass_mₑ": null}, "ground_state": {"method": "r²SCAN", "program": "dft", "energy_above_hull_meV_per_atom": 0, "magnetic_order": "antiferromagnetic"}, "notes_on_the_results": {"notes": ["Electrons: 0.084 mₑ along b, 10.1 along c and 25.5 along a, with a harmonic mean of 0.25. Their density-of-states mass, with all bands and valleys, is 3.05 mₑ. At the edge's own wavevector, the next band of its spin lies 2.79 eV higher. Among the states within 0.1 eV of the edge, that vertical distance falls to about 1.70 eV.", "Holes: 0.071 mₑ along b, 9.46 along c and 19.4 along a, with a harmonic mean of 0.21. Their density-of-states mass, with all bands and valleys, is 2.48 mₑ. At the edge's own wavevector, the next band of its spin lies 1.47 eV lower. Among the states within 0.1 eV of the edge, that vertical distance falls to about 1.33 eV.", "The magnetic cell is twice as large as the crystal's primitive cell. That folds the bands, so the next band can be the same one, brought from another wavevector.", "These masses aren't settled, since they fail our usual checks: the holes' interpolated slopes are too far from the calculated ones.", "The remaining notes are on the crystal's structure and ground state.", "In r²SCAN, a gap as narrow as this crystal's is often half the real one, or less."]}, "run_times": {"this_property": ["r²SCAN single point with band energies, 10 runs (12 atoms, 480 k-points, spin-polarised): from 25 s (bands at 7 k-points) to 73 s (bands at 386 k-points) on 16 vCPUs, summing to 7.2 min.", "BoltzTraP2, band interpolation and Boltzmann transport (12 atoms, 4 bands, 611 irreducible k-points): 25 s on 4 vCPUs (Intel Xeon).", "Together these used 2.0 vCPU-hours."]}}